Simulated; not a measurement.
{"defect": "Al in place of Si", "passivant": "H", "place": "3.4 Å into the Si₀.₇₅Ge₀.₂₅ from interface 1, strained Si₀.₇₅Ge₀.₂₅(001) under SiO₂", "stack": "SiO₂ on strained Si₀.₇₅Ge₀.₂₅(001)", "series": ["H beside an impurity on one Si site of Si₀.₇₅Ge₀.₂₅ (at Si88) in a stack of SiO₂ on strained Si₀.₇₅Ge₀.₂₅(001), by the impurity"], "model": "The clean cell has 208 atoms and is 10.9 × 10.9 Å in the plane. It repeats 18 Å of Si₀.₇₅Ge₀.₂₅ and 12 Å of amorphous SiO₂, with no vacuum. In the plane the Si₀.₇₅Ge₀.₂₅ has r²SCAN's lattice constant of Si (a = 5.444 Å). The alloy is ordered, but its atoms that bond to the film's anions are all Si, and so are those that bear H. Its band edges are those of a 16-atom cell of another order, which in r²SCAN lay within 0.06 eV (about 10% of the gap) of the mean of six random 64-atom ones. The film is one small, fully bonded network of about 2.2 g/cm³, which stands in for the glass. The channel's atoms with one, two and three bonds to O number 2, 5 and 2 at interface 1, and 2, 5 and 0 at interface 2. The cell has the bonds of a model of SiO₂ on Si(001). That is one of 48 networks that were annealed by switching bonds under a model of springs, with six H atoms on chosen sorts of site. The learned potential PET-MAD relaxed the lowest, and r²SCAN chose among eight for a low energy, a clean gap, a small field in the channel and a usual density. The cell was aged until 47 anneals and pushes with PET-MAD proposed nothing that r²SCAN put 0.01 eV lower. r²SCAN then relaxed its atoms and its period. A real interface has many local structures, and this is only one. The disorder of so small a cell leaves a built-in field of about 0.5 V/nm in the film, in HSE06, which shifts its levels with depth. The alloy's order has two planes of pure Si and two of half Ge in turn, which a trend with depth will follow. The three planes beside interface 2 have no Ge.", "method": "Plane-wave PAW DFT in our DFT code, with waves that fade out about a cutoff of 510 eV and end at 561, the one k-point (¼, ¼, ¼) and 0.01 eV of Gaussian smearing. The meta-GGA r²SCAN and the screened hybrid HSE06 each relaxed all the atoms, at a fixed lattice. The learned potential PET-MAD, which knows no charge, relaxed 46 starts of the bare defect and 76 with the passivant, and proposed their forms. Rough neutral single points, and then the relaxed states' orbitals, suggested which charges could be stable with the Fermi level between about -0.2 and 1.2 eV on HSE06's scale below. No charge past ±4 was tried, nor past ±2 in a cell that differs from the clean one only by an O atom or an added H. r²SCAN relaxed the likeliest forms, and any that were built by rule, with the charge +1, 0 or −1 when bare and +2, +1, 0, −1 or −2 with the passivant. In each charge that the bare defect or the passivated one held, it also relaxed any new form among the lowest two that another learned potential found from those forms and 32 or more distortions. For the bare and the passivated defect that search had two rounds, whose starts and forms are counted together, repeats included. The second had more and other distortions, and handed up to twice as many forms to r²SCAN. HSE06 relaxed the lowest of them, and further starts. Each charge's lowest state was then solved again with a free spin and a search for lower electronic states. A charge counts only if it stays at the defect, and its periodic images are removed by this study's own solution of Komsa and Pasquarello's model for layered dielectrics. The single points are only of the charges that HSE06 holds. So small a cell can't show a shallow level. A layer's band edges are calculated apart, in the same functional on a k-mesh, and lined up by the potential at its inner atoms. They are the bulk material's, and lack a thin layer's confinement, though a monolayer's are those of the lone sheet. A crystal's have r²SCAN's shift from spin–orbit coupling, which nothing else has, and a glass's lie in the tails of its bands. No energy has vibrations or temperature.", "known_errors": "Against 10 measured activation energies of H₂'s reaction with dangling bonds and of the H's loss, with zero-point terms, HSE06 was 0.35 eV off on average (16% of their size). That missed our marks, but beat predicting no change between like cases. The others' mean misses were: HISS 0.36 eV (17%), r²SCAN 0.39 eV (18%). At the Si and Ge of a channel, its barriers counted from H₂ in the gas were on average 0.33 eV too low (21%), and its energies to free an H atom 0.48 eV too high (18%). Some of the measured barriers count from H₂ dissolved in the oxide, which could move that first error by 0.1 eV (6%) either way. Those are all in Si, SiGe, SiC or SiO₂, and no other material's, passivant's or step's energy was checked. r²SCAN's anharmonic X–H stretches were on average 2.6% from 12 measured ones, some of them on free surfaces. That failed our check, as it did no better between like cases than predicting no change. Against 10 measured levels of dangling bonds at Si and SiC under SiO₂, HSE06 was 0.58 eV off on average (28% of the gap). That failed our check, as it did no better between like cases than predicting no change. On Si its +1/0 levels were on average 0.31 eV too low (28%), and its 0/−1 levels 0.13 eV too high (12%). On SiC those of a C adatom over a second-layer C, which may not be the measured centre, were 2.01 eV too high (62%). Against 46 measured levels of main-group defects in bulk crystals, placed in the middle of such stacks' channels, HSE06 gave a value for 43, and was 0.13 eV off on average (7% of the gap). That missed our marks, but beat predicting no change between like cases. Against 24 measured levels of transition metals placed likewise, HSE06 was 0.18 eV off on average (13% of the gap). That passed our check. Against 9 measured levels in insulators, which are less surely assigned, HSE06 gave a value for 7, and was 0.54 eV off on average (8% of the insulator's calculated gap), mostly too low. That missed our marks, but beat predicting no change between like cases. Against 36 measured valence offsets at insulators, HSE06 was 0.73 eV off on average (36% of their size), mostly too low. That missed our marks, but beat predicting no change between like cases. HSE06's isotropic hyperfine couplings were a median of 22% from 9 measured ones. That missed our marks, but beat predicting no change between like cases. A 4×4 k-mesh moved r²SCAN's formation energies of seven defects by up to 0.03 eV (about 1%) in a stack on Si that is 12 Å wide, and a Si vacancy's by 0.18 eV (about 5%) in one of 11 Å. The search for forms had one round unless the method says two, and it can miss a lower one, above all in a glass. After one round, a harder search put some charge over 0.1 eV lower in r²SCAN in 18 of 70 random defects, by 0.55 eV on average (19% of those formation energies) and up to 1.3. After two, a third round did so in 8 of 50 others, by 0.47 eV on average (23% of those formation energies) and up to 1.0. A state with fewer than two unpaired electrons had our DFT code's light search for lower electronic states, and its standard one lowered none of 180 such states. In 139 defects, VASP's r²SCAN levels on the same structures differed by 0.02 eV on average (0.8% of the first layer's HSE06 gap). In 73 cases drawn at random, a wider search from another seed found a passivated form over 0.1 eV lower in r²SCAN for 21, by up to 3.44 eV (74% of its binding energy). In 69 cases, VASP's r²SCAN binding energy on the same structures differed by 0.03 eV on average (0.5%).", "notes": ["In HSE06's charge −1 and −2 the passivant isn't bonded to Al209, as it is in the rest. A level between the two sorts moves the passivant, which may have a barrier.", "The lone interstitial: In HSE06's charge +1 it brings the new bonds Si55–H209 and Ge61–H209. In HSE06's charge −1 it brings the new bond Si64–H209.", "Bare: None of the other charges that were tried gave HSE06 a deep level in that range. This cell can't show a shallow level.", "With the passivant: At a level outside the gap of Si₀.₇₅Ge₀.₂₅, one of the two charges would in time give its carrier to those bands. It stays at the defect here, since this thin cell's gap is wider or its own atoms hold it."], "conventions": "Edges, levels and orbitals count from each functional's own valence edge of Si₀.₇₅Ge₀.₂₅, where that layer comes nearest to the bare defect, though a lone interstitial inside that layer counts from the edge at its own place. A built-in field makes that edge vary with depth, which moves any energy that changes the charge. A binding energy is what it takes to remove the passivant, and a reaction energy is negative where passivation gives energy off. An energy at an edge or at mid-gap has the Fermi level there in Si₀.₇₅Ge₀.₂₅, and each defect in its lowest held charge. Atoms keep their numbers in the clean stack, added ones follow those, and z runs across the layers. Each near atom is at its periodic image nearest the defect, so a bond may cross the cell's edge. An IAO charge is an atom's charge in our DFT code's intrinsic atomic orbitals.", "band_edges_eV": {"HSE06": {"Si₀.₇₅Ge₀.₂₅": {"valence": 0.0, "conduction": 0.91}, "amorphous SiO₂": {"valence": -3.73, "conduction": 3.74}}, "HISS": {"Si₀.₇₅Ge₀.₂₅": {"valence": 0.0, "conduction": 1.17}, "amorphous SiO₂": {"valence": -4.26, "conduction": 4.29}}, "TASK": {"Si₀.₇₅Ge₀.₂₅": {"valence": 0.0, "conduction": 0.84}, "amorphous SiO₂": {"valence": -3.55, "conduction": 4.94}}, "r²SCAN": {"Si₀.₇₅Ge₀.₂₅": {"valence": 0.0, "conduction": 0.57}, "amorphous SiO₂": {"valence": -3.13, "conduction": 3.23}}, "G₀W₀ from HSE06, in the bulk crystal, on HSE06's scale, with no like correction to the defect's levels": {"known_error": "G₀W₀'s edges aren't shown to be better than the hybrids'. It has no vertex terms or vibrations, its gap of Si is 1.41 eV, or 26% over the 1.12 measured at room temperature, and a start from r²SCAN made seven crystals' gaps 6 to 15% narrower.", "Si₀.₇₅Ge₀.₂₅": {"valence": -0.55, "conduction": 0.63}}}, "binding_energy_eV": {"against a free H atom": {"with both in charge −1": {"HSE06": 0.42, "HISS": 0.24, "r²SCAN": 0.58}, "at the valence edge": {"HSE06": 2.24, "HISS": 2.52, "r²SCAN": 2.09}, "at mid-gap": {"HSE06": 1.78, "HISS": 1.93, "r²SCAN": 1.8}, "at the conduction edge": {"HSE06": 1.33, "HISS": 1.34, "r²SCAN": 1.52}}, "against interstitial H, as found at one place 8.3 Å into the Si₀.₇₅Ge₀.₂₅": {"at the valence edge, where HSE06 gives that the charge +1": {"HSE06": 1.08, "r²SCAN": 1.04}, "at mid-gap, where HSE06 gives that the charge −1": {"HSE06": 1.08, "r²SCAN": 0.97}, "at the conduction edge, where HSE06 gives that the charge −1": {"HSE06": 0.16, "r²SCAN": 0.4}}}, "reaction_energy_at_mid-gap_eV": {"exchanging atoms with H₂ molecules": {"HSE06": 0.48, "HISS": 0.33, "r²SCAN": 0.53}}, "effect on the gap of Si₀.₇₅Ge₀.₂₅": {"bare, it has the charge −1 across the gap, as a fixed charge or an ionised acceptor; with the passivant, it is neutral across the gap": ["HSE06", "HISS", "TASK", "r²SCAN"]}, "lowest_held_charges_as_the_Fermi_level_rises_through_that_gap": {"bare": {"HSE06": ["−1"], "HISS": ["−1"], "TASK": ["−1"], "r²SCAN": ["−1"]}, "passivated": {"HSE06": ["0"], "HISS": ["0"], "TASK": ["0"], "r²SCAN": ["0"]}}, "charge_transition_levels_eV": {"bare": "No deep level was found.", "passivated": {"0/−1, which are never the lowest together in HSE06": {"HSE06": 1.82, "HISS": 2.27, "TASK": 1.75, "r²SCAN": 1.51}, "0/−2": {"HSE06": 1.19, "HISS": 1.54, "TASK": 1.09, "r²SCAN": 0.94}, "−1/−2, which are never the lowest together in HSE06": {"HISS": 0.8, "r²SCAN": 0.36}}}, "agreement_of_the_functionals": {"spread_of_the_binding_energy_at_mid-gap": "0.15 eV, or 8% of HSE06's binding energy", "all_give_the_reaction_with_the_elements_one_sign": true}, "bare_at_mid-gap_in_HSE06": [{"charge": "−1", "net_spin_moment_mu_B": 0, "atoms": [{"atom": "Al209", "bonds_angstrom": {"Si80": 2.419, "Si96": 2.422, "Si75": 2.428, "Ge91": 2.433}, "bond_angles_degrees": [102.4, 108.7, 110.2, 110.2, 110.6, 114.1], "iao_charge": 0.02}], "new_bonds_angstrom": {"Si75–Al209": 2.43, "Si80–Al209": 2.42, "Ge91–Al209": 2.43, "Si96–Al209": 2.42}, "largest_move_of_a_host_atom_angstrom": {"within 5 Å": 0.09, "beyond": 0.09}, "included_correction_for_periodic_images_eV": 0.04}], "passivated_in_HSE06": [{"charge": "0", "net_spin_moment_mu_B": 0, "atoms": [{"atom": "Al209", "bonds_angstrom": {"H210": 1.759, "Si80": 2.387, "Si75": 2.389, "Ge91": 2.41}, "bond_angles_degrees": [88.4, 105.6, 110.9, 115.5, 116.1, 117.8], "iao_charge": 0.22}, {"atom": "H210", "bonds_angstrom": {"Si96": 1.516, "Al209": 1.759}, "bond_angles_degrees": [143.6], "iao_charge": -0.13}], "new_bonds_angstrom": {"Si75–Al209": 2.39, "Si80–Al209": 2.39, "Ge91–Al209": 2.41, "Si96–H210": 1.52, "Al209–H210": 1.76}, "largest_move_of_a_host_atom_angstrom": {"within 5 Å": 0.38, "beyond": 0.19}, "included_correction_for_periodic_images_eV": 0.0, "near_atoms_angstrom": {"Al209": [0.45, -0.34], "H210": [-0.45, 0.34], "Si96": [-1.4, 1.45, 1.07], "Ge91": [1.75, -1.6, 0.91], "Si80": [-1.13, -1.58, -1.96], "Si75": [1.6, 1.25, -2.04], "Si104": [0.01, 2.88, 2.19], "Si87": [-2.55, 2.6, -0.59], "Ge103": [-2.62, 0.22, 2.66], "Si85": [-2.42, -2.82, -0.48], "Si83": [2.93, 2.51, -0.66], "Ge95": [-3.63, -1.21, 0.87], "O196": [0.62, 2.05, 3.46], "Ge71": [-2.45, -0.12, -3.31], "O191": [0.16, -0.48, 4.23], "Si81": [3.07, -2.92, -0.54], "Si70": [0.24, -2.92, -3.3], "Si131": [1.23, 0.75, 4.21], "Ge67": [3.03, -0.14, -3.32]}}, {"charge": "−1", "net_spin_moment_mu_B": 1, "atoms": [{"atom": "Al209", "bonds_angstrom": {"Si80": 2.428, "Si75": 2.43, "Si96": 2.431, "Ge91": 2.443}, "bond_angles_degrees": [102.0, 109.0, 110.0, 110.3, 111.3, 113.6], "iao_charge": 0.02}, {"atom": "H210", "bonds_angstrom": {"Si73": 1.593}, "iao_charge": -0.08}], "new_bonds_angstrom": {"Si73–H210": 1.59, "Si75–Al209": 2.43, "Si80–Al209": 2.43, "Ge91–Al209": 2.44, "Si96–Al209": 2.43}, "largest_move_of_a_host_atom_angstrom": {"within 5 Å": 0.23, "beyond": 0.12}, "hirshfeld_spins": {"Ge65": 0.18, "H210": 0.13, "Si73": 0.09, "Si70": 0.07}, "hyperfine_couplings_MHz": [{"atom": "H210", "isotope": "H-1", "isotropic": 403.8, "principal_values": [402.3, 402.9, 406.1]}, {"atom": "Ge65", "isotope": "Ge-73", "isotropic": -86.7, "principal_values": [-110.5, -75.0, -74.5]}, {"atom": "Si70", "isotope": "Si-29", "isotropic": -66.0, "principal_values": [-87.6, -55.3, -55.1]}, {"atom": "Si81", "isotope": "Si-29", "isotropic": -55.7, "principal_values": [-71.5, -48.0, -47.6]}], "localised_orbitals": [{"eV": 0.7, "spin": "down", "filling": 0.0, "largest_shares": {"Ge65": 0.15, "H210": 0.13, "Si73": 0.07, "Si70": 0.07}}], "included_correction_for_periodic_images_eV": 0.04}, {"charge": "−2", "net_spin_moment_mu_B": 0, "atoms": [{"atom": "Al209", "bonds_angstrom": {"Si80": 2.416, "Si96": 2.429, "Si75": 2.43, "Ge91": 2.438}, "bond_angles_degrees": [102.4, 108.9, 110.2, 110.5, 110.6, 113.6], "iao_charge": 0.03}, {"atom": "H210", "bonds_angstrom": {"Si73": 1.638}, "iao_charge": -0.21}], "new_bonds_angstrom": {"Si73–H210": 1.64, "Si75–Al209": 2.43, "Si80–Al209": 2.42, "Ge91–Al209": 2.44, "Si96–Al209": 2.43}, "largest_move_of_a_host_atom_angstrom": {"within 5 Å": 0.37, "beyond": 0.13}, "localised_orbitals": [{"eV": 0.49, "spin": "both", "filling": 1.0, "largest_shares": {"Ge65": 0.16, "H210": 0.12, "Si73": 0.07, "Si70": 0.05}}], "included_correction_for_periodic_images_eV": 0.13}], "hydrogen's_vibrations_in_r²SCAN": {"charge": "0", "harmonic_modes_of_its_H_with_all_other_atoms_held_per_cm": [362, 726, 2155], "their_zero_point_energy_eV": {"H": 0.201, "D": 0.142}}, "higher_forms_with_the_passivant": {"charge 0": {"HSE06": [{"eV_higher": 0.17, "net_spin_moment_mu_B": 0, "new_bonds_angstrom": {"Si75–Al209": 2.4, "Si80–Al209": 2.39, "Ge91–H210": 1.59, "Si96–Al209": 2.41, "Al209–H210": 1.76}}], "r²SCAN": [{"eV_higher": 0.06, "net_spin_moment_mu_B": 0, "new_bonds_angstrom": {"Si75–Al209": 2.43, "Si80–H210": 1.52, "Ge91–Al209": 2.41, "Si96–Al209": 2.39, "Al209–H210": 1.71}}, {"eV_higher": 0.18, "net_spin_moment_mu_B": 0, "new_bonds_angstrom": {"Si75–Al209": 2.4, "Si80–Al209": 2.39, "Ge91–H210": 1.58, "Si96–Al209": 2.41, "Al209–H210": 1.76}}, {"net_spin_moment_mu_B": 0, "new_bonds_angstrom": {"Si70–H210": 1.59, "Si73–H210": 1.59, "Si75–Al209": 2.43, "Si80–Al209": 2.43, "Ge91–Al209": 2.44, "Si96–Al209": 2.42}, "broken_bonds_angstrom": {"Si70–Si73": 3.17}}]}, "charge −2": {"r²SCAN": [{"eV_higher": 0.04, "net_spin_moment_mu_B": 0, "new_bonds_angstrom": {"Si75–Al209": 2.47, "Si80–Al209": 2.41, "Si85–H210": 1.61, "Ge91–Al209": 2.43, "Si96–Al209": 2.42}}]}}, "charges_tried_and_not_held_with_the_passivant": {"r²SCAN": {"+2": "a hole lay in the stack's own filled states, wholly or in part", "+1": "a hole lay in the stack's own filled states, wholly or in part"}}, "run_times": ["r²SCAN relaxation in our DFT code, 25 runs (208 to 209 atoms): 37 to 507 s each on 16 vCPUs (AMD EPYC, AMD EPYC 9755, AMD EPYC 9R45, Intel Xeon, Intel Xeon 6975P-C, Intel Xeon Platinum 8488C).", "search of the defect's forms with the learned potential PET-MAD, 6 runs (208 to 209 atoms): 193 to 447 s each on 16 vCPUs (AMD EPYC, Intel Xeon).", "r²SCAN single point with a search for lower states in our DFT code, 4 runs (208 to 209 atoms): 89 to 239 s each on 16 vCPUs (AMD EPYC, AMD EPYC 9R45, Intel Xeon 6975P-C).", "r²SCAN rough single points on the proposed forms in our DFT code, 11 runs (208 to 209 atoms): 44 to 177 s each on 16 vCPUs (AMD EPYC, AMD EPYC 9755, Intel Xeon, Intel Xeon 6975P-C).", "r²SCAN relaxation in our DFT code, 28 runs (208 to 209 atoms): 10 to 33 s each on one H100.", "relaxations with a learned potential, and not DFT, 12 runs (208 to 209 atoms): 5 to 14 s each on one shared H100.", "r²SCAN single point with a search for lower states in our DFT code, 5 runs (208 to 209 atoms): 11 to 18 s each on one H100.", "HSE06 relaxation in our DFT code, 8 runs (208 to 209 atoms): 219 to 1,357 s each on 16 vCPUs (AMD EPYC, AMD EPYC 9755, AMD EPYC 9R45, Intel Xeon, Intel Xeon 6975P-C).", "HSE06 single point with a search for lower states in our DFT code, 5 runs (208 to 209 atoms): 30 to 40 s each on one H100.", "HSE06 relaxation in our DFT code, 6 runs (208 to 209 atoms): 14 to 25 s each on one H100.", "HISS single point with a search for lower states in our DFT code, 4 runs (208 to 209 atoms): 44 to 60 s each on one H100.", "HISS single point with a search for lower states in our DFT code (208 atoms): 58 s on one H200.", "TASK single point with a search for lower states in our DFT code, 4 runs (208 to 209 atoms): 12 to 21 s each on one H100.", "TASK single point with a search for lower states in our DFT code (208 atoms): 91 s on 16 vCPUs (AMD EPYC).", "r²SCAN displacements of hydrogen in our DFT code (209 atoms): 229 s on 16 vCPUs (AMD EPYC 9755).", "HSE06 single point with a search for lower states in our DFT code, 3 runs (209 atoms): 539 to 1,024 s each on 32 vCPUs (AMD EPYC 9755, Intel Xeon)."]}